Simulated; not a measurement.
{"formula": "Zr8FeGa2", "space_group": "C2/m", "property": "Bader charges", "method": {"name": "r²SCAN, with Bader's analysis of the density", "program": "our DFT code", "known_error": "In our tests on over 100 crystals, our DFT code's and VASP's mean charges of an element differed by 0.01 e in the median, and by about 0.3 e at most, in perchlorates, where our DFT code's match a calculation with all the electrons."}, "notes": ["Sites are numbered by element in the order of the structure's list, and are given only where an element's atoms differ by 0.05 e or more.", "A Bader charge is not an oxidation state: in a salt it's usually smaller, and in an alloy it also counts how the atoms share the space.", "Our own script averages the atoms' charges, and gives any maximum of the density on a bond between two like atoms of a non-metal or metalloid to those atoms.", "Electrons between the atoms, as in an electride, count as an atom's unless the density has a maximum there.", "The remaining notes are on the crystal's structure and ground state.", "r²SCAN puts the magnetic metals Cr, Fe and Co too low in energy beside many of their compounds, so one that has been made can seem unstable, most of all where that element is among its competing phases."], "caution": "The crystal's structure or ground state is in some doubt; see the notes after the results.", "structure": {"cell": {"a": 16.89, "b": 4.273, "c": 6.364, "beta": 97.65}, "sites": [["Zr", "4i", 0.0974, 0, 0.5195], ["Zr", "4i", 0.1443, 0, 0.0299], ["Zr", "4i", 0.2828, 0, 0.6577], ["Zr", "4i", 0.4957, 0, 0.2326], ["Fe", "2a", 0, 0, 0], ["Ga", "4i", 0.3186, 0, 0.2247]], "relaxed_in": "r²SCAN", "starting_structure": "a calculated one from the Alexandria database"}, "values": {"mean_charges_e": {"Zr": 0.7, "Fe": -2.14, "Ga": -1.75}, "charges_of_unlike_sites_e": {"Zr1": 0.51, "Zr2": 0.92, "Zr3": 0.57, "Zr4": 0.81}, "mean_basin_volumes_Å3": {"Zr": 19.4, "Fe": 23.0, "Ga": 24.8}}, "ground_state": {"method": "r²SCAN", "program": "our DFT code", "energy_above_hull_meV_per_atom": 125, "magnetic_order": "ferrimagnetic", "kind_of_order_is_decided_in_this_method": false}, "notes_on_the_results": {"notes": ["The remaining notes are on the crystal's structure and ground state.", "The magnetic order is undecided, since the lowest states are too close to rank with confidence. DFT often gives a metal weak moments that the real one lacks, so this one's may not be real."]}, "run_times": {"this_property": ["Our DFT code, r²SCAN single point with Bader charges (11 atoms, 392 k-points, spin-polarised): 2.1 min on 16 vCPUs (Intel Xeon)."]}}